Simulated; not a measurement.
{"formula": "SrAl4O7", "space_group": "Pmn2_1", "property": "Seebeck coefficient against doping and temperature", "of": {"carriers": "electrons"}, "method": {"name": "Boltzmann equation at a constant relaxation time, on r²SCAN's bands with spin–orbit coupling", "program": "The DFT code and BoltzTraP2 26.3.1", "known_error": "In our only tests with gaps over 1 eV in r²SCAN, on three oxides and TiCoSb, whose gaps reach 2.2 eV, it fell short of all 14 measured coefficients, typically by a third. Our checks add no k-points between the lines that a note describes, so a value can occasionally be off by several times what they show, above all where many bands cross near an edge, as in a supercell."}, "notes": ["Each mass is that of one parabolic band with as many electrons and the same conductivity or Seebeck coefficient.", "The values without an axis are for grains of all orientations side by side.", "While one sign of carrier conducts, the coefficient depends on how the relaxation time changes with energy, and not on its length. The second set of values has scattering in proportion to the density of states, which in doped crystals missed measurements by more, nearly always falling short, and sometimes had the wrong sign.", "The highest power factor is sought among the dopings of 10¹⁷ to 10²¹ per cm³ that give the coefficient the carriers' own sign, and leave the Fermi level within 0.5 eV of the gap.", "Doping only moves the Fermi level in the static crystal's bands, which is crude at 10²¹ per cm³. Phonon drag and polarons are left out, and whether the crystal can be so doped or so heated isn't calculated.", "The remaining notes are on the crystal's structure and ground state.", "The gap in r²SCAN is typically 20 to 30% too narrow, by our tests."], "caution": "Some of these results are doubtful; see the notes after them.", "structure": {"cell": {"a": 12.759, "b": 5.13, "c": 4.879}, "sites": [["Sr", "2a", 0, 0.1382, 0], ["Al", "4b", 0.1186, 0.6739, 0.4429], ["Al", "4b", 0.249, 0.1751, 0.4315], ["O", "2a", 0, 0.794, 0.327], ["O", "4b", 0.1312, 0.7431, 0.7907], ["O", "4b", 0.1349, 0.3459, 0.3608], ["O", "4b", 0.2235, 0.8589, 0.2882]], "relaxed_in": "r²SCAN", "starting_structure": "a calculated one from the Alexandria database"}, "values": {"net_doping_per_cm3": [1e+18, 1e+19, 1e+20, 1e+21], "seebeck_coefficient_microvolt_per_K": {"300 K": [-385, -196, -60, null], "600 K": [-475, -280, -111, null], "900 K": [-529, -332, -152, null]}, "seebeck_coefficient_with_scattering_by_density_of_states_microvolt_per_K": {"300 K": [-341, -156, -38, null], "600 K": [-428, -235, -77, null], "900 K": [-480, -284, -110, null]}, "seebeck_coefficient_by_axis_microvolt_per_K": {"a": {"300 K": [-385, -196, -61, null], "600 K": [-476, -281, -112, null], "900 K": [-530, -333, -153, null]}, "b": {"300 K": [-385, -196, -60, null], "600 K": [-475, -280, -111, null], "900 K": [-528, -332, -151, null]}, "c": {"300 K": [-385, -196, -60, null], "600 K": [-475, -280, -111, null], "900 K": [-528, -332, -151, null]}}, "conductivity_over_relaxation_time_1e18_per_ohm_m_s": {"300 K": [0.064, 0.64, 6.1, null], "600 K": [0.063, 0.63, 6.1, null], "900 K": [0.061, 0.61, 5.9, null]}, "conductivity_over_relaxation_time_by_axis_1e18_per_ohm_m_s": {"a": {"300 K": [0.064, 0.64, 6.1, null], "600 K": [0.063, 0.63, 6.1, null], "900 K": [0.062, 0.61, 6.0, null]}, "b": {"300 K": [0.065, 0.65, 6.2, null], "600 K": [0.064, 0.63, 6.1, null], "900 K": [0.062, 0.62, 6.0, null]}, "c": {"300 K": [0.064, 0.63, 6.1, null], "600 K": [0.062, 0.62, 6.0, null], "900 K": [0.06, 0.6, 5.9, null]}}, "fermi_level_above_the_conduction_band_bottom_eV": {"300 K": [-0.05, 0.02, 0.17, null], "600 K": [-0.16, -0.03, 0.16, null], "900 K": [-0.28, -0.1, 0.14, null]}, "conductivity_mass_in_electron_masses": {"300 K": [0.44, 0.44, 0.46, null], "600 K": [0.45, 0.45, 0.47, null], "900 K": [0.46, 0.46, 0.47, null]}, "seebeck_mass_in_electron_masses": {"300 K": [0.43, 0.43, 0.44, null], "600 K": [0.43, 0.43, 0.44, null], "900 K": [0.44, 0.44, 0.45, null]}, "highest_power_factor_over_relaxation_time_1e10_W_per_m_K2_s": {"300 K": 2.7, "600 K": 7.6, "900 K": 14}, "doping_at_that_power_factor_per_cm3": {"300 K": 2e+19, "600 K": 7e+19, "900 K": 1e+20}, "seebeck_coefficient_at_that_power_factor_microvolt_per_K": {"300 K": -133, "600 K": -132, "900 K": -134}, "gap_of_these_bands_eV": 4.78}, "ground_state": {"method": "r²SCAN", "program": "dft", "energy_above_hull_meV_per_atom": 81, "magnetic_order": "none"}, "notes_on_the_results": {"notes": ["The bands have a gap of 4.78 eV, against a gap of 4.79 eV without spin–orbit coupling.", "The sums count the calculated bands' states within 1.2 eV of the band edges, with BoltzTraP2's limit on the Fermi function's argument (fd._FD_XMAX) set to 60. For the second set, our script finds the mean squared velocity at each energy in bins of 0.005 meV, on up to eight randomly shifted k-meshes.", "BoltzTraP2 interpolated the bands from 468 k-points that symmetry leaves distinct, and misses further points near the edges by about 1 meV. The crystal's lattice planes lie up to 12.8 Å apart, so each k-point near a band edge was put on a line of 16 across the zone, at right angles to those planes. As a check, the sums were repeated with lines of half as many, and with a Fourier series that is smoother from one line to the next, each time with other random shifts. That changes the given tables of Seebeck coefficients and conductivities by 2% or less, with a coefficient's size taken as at least 86 μV/K and at most 500.", "A null Seebeck coefficient at one doping is where the Fermi level would lie over 0.5 eV beyond the gap, which wasn't calculated.", "The remaining notes are on the crystal's structure and ground state.", "Another structure of this formula, a measured one (COD 9007445) in space group C2/c, lies 68 meV per atom below the crystal."]}, "run_times": {"this_property": ["r²SCAN+SOC single point with band energies, 3 runs (24 atoms, 32 k-points): from 31 s (bands at 32 k-points) to 58 s (bands at 83 k-points) on 16 vCPUs (AMD EPYC), summing to 2.1 min.", "r²SCAN+SOC single point with band energies, 2 runs (24 atoms, 32 k-points, bands at 183 k-points): 97 s to 2.5 min each on 16 vCPUs (Intel Xeon).", "BoltzTraP2, band interpolation and Boltzmann transport, 3 runs (24 atoms, 34 bands): from 30 s (254 irreducible k-points) to 40 s (468 irreducible k-points) on 4 vCPUs (AMD EPYC), summing to 1.8 min.", "Together these used 1.8 vCPU-hours."]}}